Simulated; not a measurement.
{"formula": "V12MoAl3", "space_group": "Pmmm", "property": "magnetic moments under pressure", "method": {"name": "r²SCAN, from cells of slightly less and more volume with the shape and atoms relaxed, at 0 K", "program": "dft", "known_error": "In our tests of r²SCAN on three strongly magnetic metals, the net moment's fall with pressure was within 12% of the measured one in two of them, but three times too small in YFe₂, and in 29 crystals whose d ln m/d ln V was 1 or more, another meta-GGA found no magnetic order in half, and typically differed by a factor of two in the rest."}, "caution": "Some of these results are doubtful; see the notes after them.", "structure": {"cell": {"a": 4.761, "b": 4.844, "c": 9.529}, "sites": [["V", "2i", 0.2528, 0, 0], ["V", "2j", 0.2627, 0, 0.5], ["V", "2r", 0, 0.5, 0.1266], ["V", "2r", 0, 0.5, 0.3747], ["V", "4v", 0.5, 0.2531, 0.2503], ["Mo", "1f", 0.5, 0.5, 0], ["Al", "1h", 0.5, 0.5, 0.5], ["Al", "2q", 0, 0, 0.2509]], "relaxed_in": "r²SCAN", "starting_structure": "a calculated one from the Alexandria database"}, "values": {"log_moment_slope_with_log_volume": null, "hydrostatic_bulk_modulus_GPa": 165}, "ground_state": {"method": "r²SCAN", "program": "dft", "energy_above_hull_meV_per_atom": 90, "magnetic_order": "antiferromagnetic", "kind_of_order_is_decided_in_this_method": false}, "notes_on_the_results": {"notes": ["With 2% less and more volume (steps of 0.02 in ln V), and the shape and atoms relaxed, in the same magnetic order, the pressure changes by +3.57 and −3.04 GPa, which is a bulk modulus of 165 GPa. Each 1% of volume changes a by 0.32%, b by 0.19% and c by 0.48%.", "The integral of the spin density's size, which is 0.13 μB per atom, changes by −80.81% when squeezed and by +63.80% when stretched, but some spins turn over, so no slope is given.", "Its elastic constants didn't settle whether the structure is mechanically stable, and these results are for it with its symmetry kept.", "The remaining notes are on the crystal's structure and ground state.", "The magnetic order is undecided, since the lowest states are too close to rank with confidence. Only some starts reach its moments, and DFT often gives such a metal moments that the real one lacks, so this one's may not be real."]}, "run_times": {"this_property": ["r²SCAN relaxation in a fixed cell, 10 runs (32 atoms, 243 k-points, spin-polarised): from 2.6 min (3 steps) to 17 min (7 steps) on 16 vCPUs, summing to 80 min."]}}